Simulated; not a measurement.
{"formula": "Ca2VO4Cl", "space_group": "Pbcm", "property": "phonon spectrum", "method": {"name": "harmonic phonons by finite displacements in r²SCAN", "program": "The DFT code for the forces and phonopy 4.13 for the interpolation, with our own scripts for the force constants and sums", "known_error": "In our tests of r²SCAN on insulators without moments, the highest optical frequency at Γ, without any longitudinal shift, was typically 1.3% from the measured one (91 crystals) and the entropy at 298 K 1.2% (62), with nine in ten within about 6 and 4%, but one soft polar mode was 30% too low."}, "notes": ["The force constants are from frozen waves at 8 distinct wavevectors, on a superlattice that is at least 12 Å across.", "The LO–TO splitting is from Born charges and ε∞ found by perturbation theory with r²SCAN.", "The optical frequencies at Γ are without the shift of the longitudinal modes.", "The sums over the modes are given whether or not the crystal survives to each temperature, and leave out anharmonicity and thermal expansion.", "An instability between the calculated wavevectors could be missed, as could a weak one to a uniform strain.", "The Debye temperature is that of a Debye spectrum with the same mean frequency, and can lie far from the usual one, which rests on the sound waves.", "The dispersion's lines are in the reciprocal axes of the conventional cell, and run from Γ up to the wave that doubles the primitive cell. A point with * is interpolated, which is least sure for the lowest branches, and can make a real mode imaginary. At ζ = 0 the longitudinal modes have their shift for that direction. Only the lowest and the highest modes are listed, and … stands for the rest.", "Wavevectors q are in the reciprocal axes of the conventional cell.", "The remaining notes are on the crystal's structure and ground state.", "In our tests on thirteen oxides of pentavalent V, the gap in r²SCAN was from 13% narrower than the measured one to 30% wider, and more often wider."], "structure": {"cell": {"a": 6.291, "b": 7.13, "c": 11.036}, "sites": [["Ca", "4c", 0.1207, 0.25, 0], ["Ca", "4d", 0.3603, 0.528, 0.25], ["V", "4c", 0.6258, 0.25, 0], ["O", "8e", 0.2107, 0.5651, 0.0286], ["O", "8e", 0.464, 0.231, 0.624], ["Cl", "4d", 0.0146, 0.808, 0.25]], "relaxed_in": "r²SCAN", "starting_structure": "a measured one from the Crystallography Open Database"}, "values": {"has_imaginary_modes": false, "highest_frequency_cm-1": 944, "optical_frequencies_at_gamma_cm-1": [59, 62, 78, 85, 90, 101, 109, 116, 116, 121, 124, 128, 131, 135, 143, 144, 145, 150, 150, 155, 156, 158, 160, 160, 166, 166, 166, 167, 175, 183, 186, 186, 189, 194, 208, 208, 209, 212, 213, 214, 215, 217, 227, 232, 233, 236, 242, 246, 248, 250, 254, 255, 257, 269, 276, 279, 281, 316, 325, 328, 337, 346, 349, 357, 365, 366, 376, 380, 406, 406, 419, 422, 433, 434, 445, 450, 450, 806, 807, 825, 830, 833, 836, 852, 858, 863, 877, 877, 879, 883, 883, 886, 916], "highest_longitudinal_frequency_at_gamma_cm-1": 938, "frequencies_at_zone_boundary_cm-1": {"q = (0, 0, 1/2)": [43, 43, 49, 49, 62, 62, 93, 93, 102, 102, 121, 121, 122, 122, 133, 133, 134, 134, 136, 136, 158, 158, 162, 162, 164, 164, 168, 168, 171, 171, 175, 175, 176, 176, 189, 189, 193, 193, 204, 204, 209, 209, 223, 223, 228, 228, 237, 237, 238, 238, 242, 242, 249, 249, 263, 263, 280, 280, 301, 301, 327, 327, 328, 328, 353, 353, 356, 356, 372, 372, 400, 400, 406, 406, 427, 427, 444, 444, 447, 447, 821, 821, 821, 821, 844, 844, 858, 858, 877, 877, 881, 881, 885, 885, 909, 909], "q = (1/2, 0, 0)": [56, 64, 64, 74, 78, 92, 94, 97, 99, 110, 111, 119, 123, 128, 133, 134, 135, 141, 144, 150, 152, 161, 162, 163, 165, 167, 167, 169, 169, 170, 175, 182, 185, 185, 192, 192, 204, 205, 206, 206, 209, 213, 213, 215, 216, 217, 217, 228, 229, 246, 249, 260, 265, 273, 276, 281, 285, 287, 291, 294, 317, 320, 330, 332, 336, 346, 351, 354, 374, 376, 383, 408, 412, 413, 418, 418, 427, 446, 457, 465, 806, 806, 811, 839, 843, 850, 851, 855, 856, 864, 875, 877, 881, 894, 902, 944], "q = (1/2, 0, 1/2)": [60, 60, 87, 87, 91, 91, 98, 98, 106, 106, 118, 118, 127, 127, 131, 131, 139, 139, 146, 146, 154, 154, 154, 154, 158, 158, 172, 172, 173, 173, 181, 181, 182, 182, 194, 194, 194, 194, 208, 208, 213, 213, 214, 214, 216, 216, 230, 230, 233, 233, 251, 251, 260, 260, 277, 277, 286, 286, 303, 303, 321, 321, 328, 328, 344, 344, 361, 361, 368, 368, 396, 396, 410, 410, 417, 417, 437, 437, 461, 461, 808, 808, 823, 823, 844, 844, 854, 854, 870, 870, 879, 879, 881, 881, 922, 922], "q = (0, 1/2, 0)": [72, 72, 73, 73, 98, 98, 103, 103, 105, 105, 115, 115, 122, 122, 125, 125, 132, 132, 141, 141, 148, 148, 152, 152, 164, 164, 168, 168, 179, 179, 185, 185, 195, 195, 197, 197, 200, 200, 200, 200, 214, 214, 216, 216, 223, 223, 231, 231, 232, 232, 237, 237, 242, 242, 255, 255, 269, 269, 274, 274, 334, 334, 337, 337, 345, 345, 359, 359, 381, 381, 398, 398, 400, 400, 436, 436, 440, 440, 447, 447, 809, 809, 828, 828, 854, 854, 874, 874, 877, 877, 881, 881, 882, 882, 908, 908], "q = (0, 1/2, 1/2)": [82, 82, 82, 82, 85, 85, 85, 85, 111, 111, 111, 111, 132, 132, 132, 132, 141, 141, 141, 141, 157, 157, 157, 157, 168, 168, 168, 168, 177, 177, 177, 177, 190, 190, 190, 190, 203, 203, 203, 203, 216, 216, 216, 216, 223, 223, 223, 223, 233, 233, 233, 233, 246, 246, 246, 246, 272, 272, 272, 272, 339, 339, 339, 339, 348, 348, 348, 348, 392, 392, 392, 392, 416, 416, 416, 416, 444, 444, 444, 444, 822, 822, 822, 822, 862, 862, 862, 862, 876, 876, 876, 876, 898, 898, 898, 898], "q = (1/2, 1/2, 0)": [91, 91, 96, 96, 102, 102, 103, 103, 104, 104, 116, 116, 124, 124, 125, 125, 138, 138, 144, 144, 165, 165, 166, 166, 168, 168, 176, 176, 179, 179, 183, 183, 189, 189, 193, 193, 202, 202, 204, 204, 209, 209, 210, 210, 226, 226, 232, 232, 234, 234, 242, 242, 248, 248, 257, 257, 268, 268, 271, 271, 330, 330, 337, 337, 342, 342, 367, 367, 378, 378, 402, 402, 409, 409, 433, 433, 439, 439, 447, 447, 808, 808, 816, 816, 830, 830, 865, 865, 866, 866, 878, 878, 896, 896, 919, 919], "q = (1/2, 1/2, 1/2)": [93, 93, 93, 93, 102, 102, 102, 102, 109, 109, 109, 109, 130, 130, 130, 130, 149, 149, 149, 149, 159, 159, 159, 159, 171, 171, 171, 171, 186, 186, 186, 186, 193, 193, 193, 193, 199, 199, 199, 199, 207, 207, 207, 207, 228, 228, 228, 228, 236, 236, 236, 236, 246, 246, 246, 246, 275, 275, 275, 275, 336, 336, 336, 336, 353, 353, 353, 353, 392, 392, 392, 392, 424, 424, 424, 424, 438, 438, 438, 438, 814, 814, 814, 814, 845, 845, 845, 845, 874, 874, 874, 874, 908, 908, 908, 908]}, "dispersion_cm-1": {"(ζ, 0, 0)": {"ζ = 0": [0, 0, 0, 59, 62, 78, 85, 90, 101, 109, 116, 117, 121, 124, 128, 135, 135, "…", 879, 883, 886, 916, 938], "ζ = 1/4*": [36, 43, 57, 62, 85, 91, 92, 95, 97, 111, 112, 118, 123, 124, 132, "…", 878, 883, 893, 904, 941], "ζ = 1/2": [56, 64, 64, 74, 78, 92, 93, 97, 99, 110, 111, 119, 123, 129, 133, "…", 877, 881, 894, 902, 944]}, "(0, ζ, 0)": {"ζ = 0": [0, 0, 0, 62, 64, 78, 85, 90, 101, 109, 116, 117, 121, 124, 128, 131, 135, "…", 883, 883, 886, 903, 924], "ζ = 1/4*": [40, 40, 71, 76, 85, 86, 89, 104, 106, 106, 113, 117, 119, 122, 124, "…", 883, 886, 896, 898, 917], "ζ = 1/2": [73, 73, 73, 73, 98, 98, 103, 103, 105, 105, 115, 115, 122, 122, 125, 125, 132, 132, 141, 141, 148, 148, 152, 152, 164, 164, 168, 168, 179, 179, "…", 874, 874, 877, 877, 881, 881, 882, 882, 908, 908]}, "(0, 0, ζ)": {"ζ = 0": [0, 0, 0, 59, 62, 78, 86, 90, 101, 109, 116, 118, 121, 124, 128, 131, 135, "…", 883, 883, 886, 899, 916], "ζ = 1/4*": [21, 26, 46, 60, 62, 64, 77, 94, 111, 113, 114, 120, 122, 125, 126, "…", 883, 884, 886, 903, 914], "ζ = 1/2": [43, 43, 49, 49, 62, 62, 93, 93, 102, 102, 121, 121, 122, 122, 133, 133, 134, 134, 136, 136, 158, 158, 162, 162, 164, 164, 168, 168, 171, 171, "…", 858, 858, 877, 877, 881, 881, 885, 885, 909, 909]}}, "density_of_states": {"bin_width_cm-1": 50, "percent_of_modes": [0, 7, 14, 18, 16, 7, 6, 6, 8, 1, 0, 0, 0, 0, 0, 0, 6, 9, 2]}, "mean_frequency_cm-1": 335, "mean_frequency_by_element_cm-1": {"Ca": 192, "V": 431, "O": 429, "Cl": 149}, "debye_temperature_of_the_mean_frequency_K": 642, "widest_gap_cm-1": 341, "branch_groups": [{"branches": 80, "range_cm-1": [0, 465], "kinetic_energy_percent": {"O": 45, "Ca": 30, "Cl": 15, "V": 10}}, {"branches": 16, "range_cm-1": [806, 944], "kinetic_energy_percent": {"O": 75, "V": 24}}], "zero_point_energy_meV_per_atom": 62.2, "vibrational_free_energy_meV_per_atom": {"50 K": 62, "100 K": 60, "200 K": 49, "298 K": 29, "600 K": -67, "1000 K": -251}, "vibrational_entropy_J_per_K_mol_atoms": {"50 K": 1.4, "100 K": 6.0, "200 K": 15.4, "298 K": 22.7, "600 K": 37.8, "1000 K": 49.9}, "isochoric_heat_capacity_J_per_K_mol_atoms": {"50 K": 3.6, "100 K": 10.0, "200 K": 16.7, "298 K": 19.7, "600 K": 23.1, "1000 K": 24.2}, "isochoric_specific_heat_at_298_K_J_per_g_K": 0.683, "mean_on_site_force_constant_N_per_m": {"Ca": 101, "V": 845, "O": 242, "Cl": 53}, "rms_displacement_along_one_axis_at_298_K_Å": {"Ca": 0.094, "V": 0.072, "O": 0.1, "Cl": 0.125}, "rms_displacement_along_one_axis_at_0_K_Å": {"Ca": 0.051, "V": 0.038, "O": 0.061, "Cl": 0.061}, "rms_displacement_by_axis_at_298_K_Å": {"Ca": {"a": 0.096, "b": 0.084, "c": 0.101}, "V": {"a": 0.072, "b": 0.071, "c": 0.074}, "O": {"a": 0.099, "b": 0.095, "c": 0.104}, "Cl": {"a": 0.126, "b": 0.14, "c": 0.106}}}, "ground_state": {"method": "r²SCAN", "program": "dft", "energy_above_hull_meV_per_atom": 0, "magnetic_order": "none"}, "notes_on_the_results": {"notes": ["The zone's boundary is listed only where a wave doubles the cell. The softest mode there has 35% of its kinetic energy on Ca, 28% on O, 23% on V and 14% on Cl, and moves the atoms mostly along a."]}, "run_times": {"this_property": ["r²SCAN single point (32 atoms, 32 k-points): 37 s on 4 vCPUs (AMD EPYC).", "r²SCAN single point, 118 runs: from 11 s (32 atoms, 32 k-points) to 46 s (64 atoms, 16 k-points) on 16 vCPUs (AMD EPYC), summing to 47 min.", "r²SCAN DFPT permittivity and Born charges with their ground state (32 atoms, 24 k-points, further k-points of its own for the field's response): 23 s on 16 vCPUs (AMD EPYC).", "phonopy, phonon spectrum and thermal properties from given force constants (32 atoms): 5 s on 4 vCPUs (AMD EPYC).", "phonopy, phonon density of states from given force constants (32 atoms): 3 s on 4 vCPUs (AMD EPYC).", "phonopy, phonon dispersion from given force constants (32 atoms): 2 s on 4 vCPUs (AMD EPYC).", "Together these used 13 vCPU-hours."]}}